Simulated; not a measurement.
{"formula": "Ag2BiAsTe4", "space_group": "P2/m", "property": "relaxed structure and formation energy", "method": {"name": "r²SCAN+rVV10", "program": "dft"}, "notes": ["A learned potential took the relaxation's first steps, and DFT finished it. No distortion of lower symmetry was looked for, except any that an order of spins or orbitals brings, so the crystal may be unstable against one.", "The hull is built from a list of measured and predicted phases of these elements, in the same method. Most of those were relaxed by a learned potential and then loosely by DFT, which in a few left the potential's cell as it was.", "In our tests the cohesive energies of 22 transition metals missed by 0.4 eV per atom on average, and a compound carries its elements' errors in proportion.", "Without spin–orbit coupling, which lowers free atoms of Tl, Pb, Bi and Po, the cohesive energy is too high.", "The states at the Fermi level are averaged over about 0.1 eV.", "A label such as Ag1 counts that element's sites, in the structure's order.", "Our list of phases has no other structure of this formula, so none was compared.", "r²SCAN+rVV10 puts Cu's and Ag's filled d levels too high, so such a compound's gap is typically 0.6 to 1.1 eV too narrow, and can close."], "values": {"formation_energy_eV_per_atom": -0.074, "energy_above_hull_meV_per_atom": 43, "cohesive_energy_eV_per_atom": 2.82, "band_gap_eV": 0.0, "states_at_fermi_level_per_eV_per_atom": 0.18, "unenhanced_sommerfeld_coefficient_mJ_per_K2_per_mol_of_atoms": 0.41, "density_g_per_cm3": 7.71, "volume_Å3_per_atom": 27.2, "magnetic_order": "none", "formation_energy_with_spin_orbit_eV_per_atom": -0.048, "band_gap_with_spin_orbit_eV": 0.0, "states_at_fermi_level_with_spin_orbit_per_eV_per_atom": 0.19, "dimensions_of_bonding": 3, "is_polar": false, "nearest_neighbours_Å": {"Ag–Te": 2.92, "As–Te": 2.97, "Bi–Te": 3.09}, "neighbours": {"Ag1": "6 Te (4 at 3.04 and 2 at 3.05 Å) [AgTe₆ octahedron, angles 86 to 94°]", "Ag2": "6 Te (2 at 2.92 and 4 at 2.93 Å) [AgTe₆ octahedron, angles 86 to 94°]", "Bi": "6 Te (4 at 3.09 and 2 at 3.10 Å) [BiTe₆ octahedron]", "As": "6 Te (2 at 2.97 and 4 at 2.98 Å)", "Te1": "3 Ag (2 at 2.93 and 1 at 3.05 Å), 1 As at 2.97 Å and 2 Bi at 3.09 Å", "Te2": "3 Ag (1 at 2.92 and 2 at 3.04 Å), 2 As at 2.98 Å and 1 Bi at 3.10 Å"}, "lowest_mixture_of_other_formulas": [{"formula": "Ag2Te", "space_group": "P2_1/c", "share_of_atoms": 0.375, "formation_energy_eV_per_atom": -0.081, "structure_is_from": "the Materials Project"}, {"formula": "As2Te3", "space_group": "C2/m", "share_of_atoms": 0.312, "formation_energy_eV_per_atom": -0.007, "structure_is_from": "the Materials Project"}, {"formula": "Bi2Te3", "space_group": "R-3m", "share_of_atoms": 0.312, "formation_energy_eV_per_atom": -0.268, "structure_is_from": "the Materials Project"}], "energy_above_that_mixture_meV_per_atom": 43}, "structure": {"cell": {"a": 7.286, "b": 4.275, "c": 7.422, "beta": 109.68}, "sites": [["Ag", "1a", 0, 0, 0], ["Ag", "1f", 0, 0.5, 0.5], ["Bi", "1e", 0.5, 0.5, 0], ["As", "1g", 0.5, 0, 0.5], ["Te", "2m", 0.2391, 0, 0.733], ["Te", "2n", 0.2483, 0.5, 0.263]], "relaxed_in": "r²SCAN+rVV10", "before_relaxation": {"source": "a calculated one from the Alexandria database", "space_group": "P2/m", "cell": {"a": 7.37, "b": 4.308, "c": 7.488, "beta": 109.4}, "sites": [["Ag", "1a", 0, 0, 0], ["Ag", "1f", 0, 0.5, 0.5], ["Bi", "1e", 0.5, 0.5, 0], ["As", "1g", 0.5, 0, 0.5], ["Te", "2m", 0.2388, 0, 0.733], ["Te", "2n", 0.2496, 0.5, 0.2644]]}}, "notes_on_the_results": {"notes": ["The values with spin–orbit coupling rest on a further run, with no atom moved. All the others leave it out. In our tests on four compounds of Pb, formation energies lay 0.12 eV per atom below measured enthalpies on average without the coupling, and 0.03 below with it. The coupling's change in the states at the Fermi level is only rough, above all near a band's edge, since its tetrahedra aren't corrected for the bands' curvature. The states vary steeply with energy near the Fermi level, so their average can be far from the density at that level itself.", "The formation energy is relative to fcc Ag, rhombohedral Bi, grey As and trigonal Te.", "No lower state came from starting with parallel or opposed spins.", "It has no gap, as the valence and conduction bands overlap, by at least 0.53 eV.", "With spin–orbit coupling it has no gap, as the valence and conduction bands overlap by at least 0.53 eV. Without it there is none, as they overlap by at least 0.53 eV. The two overlaps come from different k-points, so a change in them needn't all be the coupling's."], "on_the_method": {"known_error": "On compounds with a large volume per atom in our tests, it missed measured formation enthalpies by 0.06 eV per atom and volumes by 1.7% on average. Its competing phases and elements may have used any of our builds. Put on one zero, their energies agreed within 0.13 meV per atom in nine of ten, but about one magnetic run in fifty ended in another state."}}, "run_times": {"relaxation_and_ground_state": ["The learned potential PET-MAD, first guess at the structure, which DFT may not use (8 atoms): 17 s on 4 vCPUs (AMD EPYC).", "r²SCAN+rVV10 single point, 4 runs (8 atoms): from 11 s (144 k-points, light settings) to 13 s (160 k-points, light settings) on 4 vCPUs (AMD EPYC), summing to 49 s.", "r²SCAN+rVV10 single point, 8 runs: from 7 s (8 atoms, 144 k-points, spin-polarised, light settings) to 18 s (16 atoms, 80 k-points, spin-polarised, light settings) on 16 vCPUs (AMD EPYC), summing to 1.7 min.", "r²SCAN+rVV10 relaxation (8 atoms, 168 k-points, 5 steps): 12 s on 16 vCPUs (AMD EPYC).", "r²SCAN+rVV10 single point with band energies, 3 runs (8 atoms, 224 k-points): from 5 s (bands at 10 k-points) to 16 s (bands at 299 k-points) on 16 vCPUs (AMD EPYC), summing to 28 s.", "r²SCAN+rVV10 single point with density of states (8 atoms, 96 k-points, 768-point k-mesh for the density of states): 12 s on 16 vCPUs (AMD EPYC).", "r²SCAN+rVV10+SOC single point with density of states (8 atoms, 96 k-points, 768-point k-mesh for the density of states): 39 s on 16 vCPUs (AMD EPYC).", "r²SCAN+rVV10+SOC single point with band energies (8 atoms, 96 k-points, bands at 13 k-points): 13 s on 16 vCPUs (AMD EPYC).", "Together these used 59 vCPU-minutes."]}}